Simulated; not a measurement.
{"formula": "Ca2NBr", "space_group": "R-3m", "property": "electronic permittivity and Born charges", "method": {"name": "HSE06 perturbation theory, with the ions held, on the structure from r²SCAN", "program": "dft", "known_error": "In our tests of HSE06 on 19 crystals without moments, the electronic permittivity was typically 2% from the measured one, and at worst 35% too low."}, "notes": ["The indices and the reflectance, at normal incidence, hold well below the gap and above the vibrations, and the polarisability is by Clausius and Mossotti's relation. A single permittivity is a mean over directions, and the single index and the reflectance follow from the mean electronic permittivity. The principal indices are listed lowest first, and the birefringence is their spread.", "Tensors have x along a and y in the plane of a and b, and a Born tensor is that of the atom at its site's listed position, with a row for each direction of the field.", "The structure's stability wasn't tested in HSE06.", "The remaining notes are on the crystal's structure and ground state.", "The gap in r²SCAN is typically 20 to 30% too narrow, by our tests."], "caution": "Some of these results are doubtful; see the notes after them.", "structure": {"cell": {"a": 3.701, "c": 20.581}, "sites": [["Ca", "6c", 0, 0, 0.2744], ["N", "3a", 0, 0, 0], ["Br", "3b", 0, 0, 0.5]], "relaxed_in": "r²SCAN", "starting_structure": "a calculated one from the Materials Project"}, "values": {"electronic_permittivity": 4.38, "refractive_index": 2.09, "principal_refractive_indices": [2.084, 2.098, 2.098], "birefringence": 0.014, "reflectance_below_the_gap": 0.125, "electronic_polarisability_Å3_per_formula_unit": 10.3, "electronic_permittivity_tensor": [[4.4, 0, 0], [0, 4.4, 0], [0, 0, 4.34]], "born_charges_e": [{"site": "Ca", "mean": 2.18, "tensor": [[2.24, 0, 0], [0, 2.24, 0], [0, 0, 2.07]]}, {"site": "N", "mean": -3.01, "tensor": [[-3.32, 0, 0], [0, -3.32, 0], [0, 0, -2.39]]}, {"site": "Br", "mean": -1.35, "tensor": [[-1.16, 0, 0], [0, -1.16, 0], [0, 0, -1.74]]}]}, "ground_state": {"method": "r²SCAN", "program": "dft", "energy_above_hull_meV_per_atom": 0, "magnetic_order": "none"}, "notes_on_the_results": {"notes": ["Those differ slightly, which adds to the error of any difference between the runs, and can by itself fail a check.", "The field's first k-mesh was too coarse, so HSE06's response is from a finer one."]}, "run_times": {"this_property": ["HSE06 single point (4 atoms, 64 k-points): 4 s on 16 vCPUs (AMD EPYC).", "HSE06 DFPT permittivity and Born charges with their ground state (4 atoms, 64 k-points): 2.0 min on 16 vCPUs (AMD EPYC).", "HSE06 DFPT permittivity and Born charges with their ground state (4 atoms, 256 k-points, further k-points of its own for the field's response): 26 s on 16 vCPUs (AMD EPYC).", "Together these used 41 vCPU-minutes."]}}